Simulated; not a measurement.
{"formula": "BaAg5Cd", "space_group": "I-4m2", "property": "relaxed structure and formation energy", "method": {"name": "r²SCAN", "program": "dft", "known_error": "On alloys and other crystals with few anions or none in our tests, it missed measured formation enthalpies by 0.05 eV per atom and volumes by 1.5% on average. Its competing phases and elements may have used any of our builds. Put on one zero, their energies agreed within 0.13 meV per atom in nine of ten, but about one magnetic run in fifty ended in another state."}, "notes": ["A learned potential took the relaxation's first steps, and DFT finished it. No distortion of lower symmetry was looked for, except any that an order of spins or orbitals brings, so the crystal may be unstable against one.", "The hull is built from a list of measured and predicted phases of these elements, in the same method. Most of those were relaxed by a learned potential and then loosely by DFT, which in a few left the potential's cell as it was.", "In our tests the cohesive energies of 22 transition metals missed by 0.4 eV per atom on average, and a compound carries its elements' errors in proportion.", "The states at the Fermi level are averaged over about 0.1 eV.", "A label such as Ag1 counts that element's sites, in the structure's order.", "The formation energy is relative to bcc Ba, fcc Ag and hcp Cd."], "values": {"formation_energy_eV_per_atom": -0.152, "energy_above_hull_meV_per_atom": 25, "cohesive_energy_eV_per_atom": 2.65, "band_gap_eV": 0.0, "states_at_fermi_level_per_eV_per_atom": 0.49, "unenhanced_sommerfeld_coefficient_mJ_per_K2_per_mol_of_atoms": 1.15, "density_g_per_cm3": 8.57, "volume_Å3_per_atom": 21.83, "magnetic_order": "none", "dimensions_of_bonding": 3, "is_polar": false, "nearest_neighbours_Å": {"Ag–Ag": 2.81, "Ag–Cd": 2.82, "Ba–Ag": 3.21}, "neighbours": {"Ba": "12 Ag (4 at 3.21 and 8 at 3.45 Å)", "Ag1": "2 Cd at 2.82 Å and 8 Ag at 3.02 Å", "Ag2": "6 Ag (2 at 2.81, 2 at 3.02 and 2 at 3.08 Å), 2 Cd at 3.02 Å and 3 Ba (1 at 3.21 and 2 at 3.45 Å)", "Cd": "10 Ag (2 at 2.82 and 8 at 3.02 Å)"}, "shortest_distances_of_other_pairs_Å": {"Ba–Cd": 3.94}, "lowest_mixture_of_other_formulas": [{"formula": "BaAg5", "space_group": "P6/mmm", "share_of_atoms": 0.5, "formation_energy_eV_per_atom": -0.164, "structure_is_from": "the Materials Project"}, {"formula": "BaAg4Cd2", "space_group": "I4/mmm", "share_of_atoms": 0.333, "formation_energy_eV_per_atom": -0.193, "structure_is_from": "Alexandria"}, {"formula": "BaAg9Cd4", "space_group": "I4/mcm", "share_of_atoms": 0.167, "formation_energy_eV_per_atom": -0.133, "structure_is_by_analogy": true}], "energy_above_that_mixture_meV_per_atom": 16}, "structure": {"cell": {"a": 7.356, "c": 5.649}, "sites": [["Ba", "2a", 0, 0, 0], ["Ag", "2c", 0, 0.5, 0.25], ["Ag", "8g", 0.309, 0.309, 0], ["Cd", "2d", 0, 0.5, 0.75]], "relaxed_in": "r²SCAN", "before_relaxation": {"source": "a calculated one, made by putting other elements into a structure from the Materials Project or the Crystallography Open Database and relaxing it with the learned potential PET-OMat", "space_group": "I-4m2", "cell": {"a": 7.491, "c": 5.65}, "sites": [["Ba", "2a", 0, 0, 0], ["Ag", "2c", 0, 0.5, 0.25], ["Ag", "8g", 0.3092, 0.3092, 0], ["Cd", "2d", 0, 0.5, 0.75]]}}, "notes_on_the_results": {"notes": ["The crystal lies 25 meV per atom above another structure of this formula, one from Alexandria in space group Pnma. That structure has a formation energy of −0.178 eV per atom and 22.2 Å³ per atom, and is listed with 28 atoms in its primitive cell. On its own mesh of k-points, that structure's gap is zero in r²SCAN.", "No lower state came from starting with parallel spins."]}, "run_times": {"relaxation_and_ground_state": ["The learned potential PET-MAD, first guess at the structure, which DFT may not use (7 atoms): 10 s on 4 vCPUs (AMD EPYC).", "r²SCAN single point, 5 runs (7 atoms): from 8 s (256 k-points, light settings) to 32 s (9×9×9 k-mesh) on 4 vCPUs (Intel Xeon), summing to 1.8 min.", "r²SCAN relaxation (7 atoms, 256 k-points, 5 steps): 28 s on 4 vCPUs (Intel Xeon).", "r²SCAN single point with band energies (7 atoms, 7×7×7 k-mesh, bands at 149 k-points): 45 s on 4 vCPUs (Intel Xeon).", "Together these used 13 vCPU-minutes."]}}